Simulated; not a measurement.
{"formula": "Ti3GaC2", "space_group": "P6_3/mmc", "property": "electron–phonon coupling and superconductivity", "method": {"name": "Harmonic phonons and their coupling to the electrons by linear response in r²SCAN, without spin–orbit coupling, and then the isotropic Eliashberg equations, with an assumed μ* of 0.13, the conventional value (arXiv:cond-mat/9604124), which we take at the phonons' root mean square energy", "program": "dft", "known_error": "In our tests on 39 superconductors it gave 0.3 to 5.5 times the measured transition temperature, and typically 1.3 times, on 20 its λ was typically 1.5 times the value inferred from experiment, and a few metals that hardly superconduct, or don't, got transitions of up to 12 K."}, "notes": ["The mesh of phonons stands for a supercell 12 Å wide. The electrons' smearing of 0.4 eV, with which the phonons were calculated, can hide a weak charge-density wave. For the sums over the Fermi surface, the phonons and their coupling were interpolated onto a much denser mesh.", "A transition temperature of zero means that none was found down to 0.1 K."], "structure": {"cell": {"a": 3.078, "c": 18.25}, "sites": [["Ti", "2a", 0, 0, 0], ["Ti", "4f", "1/3", "2/3", 0.1296], ["Ga", "2b", 0, 0, 0.25], ["C", "4f", "1/3", "2/3", 0.5709]], "relaxed_in": "r²SCAN", "starting_structure": "a calculated one from the Materials Cloud three-dimensional crystals database, as copied in the data set Massive Atomic Diversity"}, "values": {"electron_phonon_coupling_lambda": 0.23, "lambda_by_the_element_that_moves": {"Ti": 0.09, "Ga": 0.1, "C": 0.04}, "three_lowest_branches_share_of_lambda_percent": 28, "most_strongly_coupled_share_of_the_zone_that_gives_half_of_lambda_percent": 38, "superconducting_temperature_K": 0.0, "superconducting_temperature_at_other_mu_star_K": {"0.10": 0, "0.16": 0}, "superconducting_temperature_anisotropic_K": 0.0, "sommerfeld_coefficient_with_phonon_enhancement_mJ_per_K2_per_mol_of_formula_units": 4.8, "states_of_both_spins_at_fermi_level_per_eV_per_atom": 0.28, "plasma_energy_eV": 3.6, "root_mean_square_fermi_speed_1e6_m_per_s": 0.47, "coupling_weighted_logarithmic_mean_phonon_energy_meV": 26, "coupling_weighted_root_mean_square_phonon_energy_meV": 40, "lambda_times_mean_square_phonon_energy_meV2": 380, "phonon_energy_below_which_half_of_lambda_lies_meV": 30, "highest_phonon_energy_meV": 88}, "ground_state": {"method": "r²SCAN", "program": "dft", "energy_above_hull_meV_per_atom": 0, "magnetic_order": "none"}, "notes_on_the_results": {"notes": ["With an eighth of the points on the mesh for the Fermi surface, λ comes out 6% higher. That is usually mostly the coarser mesh's own error, and no error bar. The full mesh's density of states is within 3% of the converged one. The phonons' own mesh wasn't refined. At q = (0, 0, 0.5) and q = (0.5, 0, 0.5) in the reciprocal axes of the cell that is given, where a distortion would double the primitive cell, the phonons are merely interpolated, so an instability there could be missed."]}, "run_times": {"this_property": ["r²SCAN single point, 2 runs (12 atoms): 7 s (128 k-points) and 16 s (768 k-points) on 4 vCPUs (AMD EPYC).", "r²SCAN relaxation (12 atoms, 288 k-points, 3 steps): 6 s on 16 vCPUs (AMD EPYC).", "r²SCAN DFPT electron–phonon coupling with its ground state, Boltzmann resistivity and Eliashberg equations (12 atoms, 432 k-points, 16-point q-mesh, 8,192-point fine k- and q-mesh): 2.0 h on 60 vCPUs (Intel Xeon).", "Together these used 123 vCPU-hours."]}}